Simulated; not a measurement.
{"material": "amorphous Ti₀.₆Hf₀.₄O₂ on Ge", "family": "amorphous insulators on silicon, germanium and other cubic channels", "design": {"channel": "Ge", "host": "Ti", "guest": "Hf", "share": 0.4, "nitrogen": 0}, "what": "one periodic stack of amorphous Ti₀.₆Hf₀.₄O₂ and Ge(001), with two interfaces", "formula": "Hf16Ti24Ge88O96", "method": "A stack is periodic, with two abrupt interfaces on Ge(001), and has no native oxide, interlayer, hydrogen or fixed charge. The insulator has just enough extra anions to take the electrons of the faces' cut bonds. The insulator was melted and quenched between the faces by the learned potential PET-MAD, with every mass set to 25 u, under restraints that keep the channel whole, its back bonds free of anions, the anions apart and the film unpolarised. Then r²SCAN relaxed it for up to about eight steps at one k-point, with the channel's inner planes held, and lined up the two sides by the potentials at their atoms. The insulator's edges are medians over 6 cells of the glass alone, which PET-MAD quenched and r²SCAN relaxed. They are from PBE0 with 1/ε∞ of exact exchange, in one snapshot of PET-MAD's zero-point and 300 K vibrations. The channel's edges are HSE06's at r²SCAN's lattice, with the valence edge raised as spin–orbit coupling raises r²SCAN's. The code is our DFT code, but for the channel's lattice and spin–orbit shift and the glass's ε∞, which are VASP's.", "check_against_measurements": {"summary": "This method failed its check, against internal photoemission from one group on 12 channels and photoemission from seven groups on silicon. Between channels, a change in the insulator's conduction edge over the channel's valence edge was 0.68 eV off (root mean square), where 0.5 was allowed and predicting no change gives 0.70. A change of insulator was 0.69 eV off for electrons, against 0.64, and 0.87 for holes, against 0.92. Without silica, both were about twice as far off as predicting no change. Against internal photoemission, the conduction edges of insulators other than silica lay 0.5 eV too low on silicon, on average, and 0.5 eV too high on germanium. Barriers for holes were 0.7 eV too high on average, and Al₂O₃'s and HfO₂'s on silicon 0.9 to 2.3 eV too high. Nine of the alloy channels weren't compared, SiGe among them. The channel's gap, which the barrier for electrons subtracts, is unchecked, as are the density, the permittivity and the bonds.", "properties": {}}, "caveats": ["The potential feels no long-range field, and it sets where the ions near the interface end up, and so the interface's dipole. Melting eight pairs again in r²SCAN moved their mean barriers by up to 0.7 eV, and the standard errors leave that out.", "A stack has a gap if r²SCAN gives it over 0.3 eV at its one k-point. The others are averaged in, and the mean is unsound if they are the majority.", "By our own rule, a cell is partly crystallised if its cations' strongest Bragg peak is over half a perfect crystal's. Glassy ones have 0.15 to 0.4 of it, and some lie between.", "The hybrid's gaps of these glasses can miss those of real films by about 2 eV either way. Silica's is 9.9 eV against a measured 8.9 (Afanas'ev and Stesmans, 2000)."], "this_stack": {"electron_barrier_ev": 1.409, "hole_barrier_ev": 2.887, "r2scan_gap_at_one_k_point_ev": 0.456}, "mean_of_all_stacks": {"electron_barrier_ev": 1.535, "hole_barrier_ev": 2.761, "percent_with_a_gap": 100.0}, "partly_crystallised": false, "strongest_bragg_peak_of_the_cations": 0.27, "mean_atom_of_the_channel_faces": {"bonds_to_insulator_anions": 2.0, "bonds_to_insulator_cations": 0.0, "bonds_along_the_face": 0.0, "share_with_under_four_bonds": 0.062}, "largest_force_left_ev_angstrom": 0.063, "quench_ps": 13.8, "structure_from_learned_potential": {"lattice_angstrom": [[11.361, 0.0, 0.0], [0.0, 11.361, 0.0], [0.0, 0.0, 31.315]], "sites_fractional": [["Ge", 0.9656, 0.9915, 0.4556], ["Ge", 0.2706, 0.263, 0.4483], ["Ge", 0.9766, 0.4598, 0.4502], ["Ge", 0.2609, 0.7593, 0.4676], ["Ge", 0.4797, 0.9707, 0.4591], ["Ge", 0.7518, 0.2551, 0.439], ["Ge", 0.4838, 0.4799, 0.4692], ["Ge", 0.7691, 0.7585, 0.4547], ["Ge", 0.1273, 0.3695, 0.4049], ["Ge", 0.3818, 0.1154, 0.4089], ["Ge", 0.1248, 0.8751, 0.4175], ["Ge", 0.3717, 0.6178, 0.4162], ["Ge", 0.6054, 0.3842, 0.4078], ["Ge", 0.872, 0.1159, 0.4009], ["Ge", 0.62, 0.8658, 0.4112], ["Ge", 0.8762, 0.6186, 0.4089], ["Ge", 0.0002, 0.2463, 0.361], ["Ge", 0.2461, 0.9954, 0.3661], ["Ge", 0.0034, 0.7515, 0.3665], ["Ge", 0.2504, 0.5039, 0.3643], ["Ge", 0.4981, 0.2462, 0.3627], ["Ge", 0.7403, 0.9902, 0.3621], ["Ge", 0.4929, 0.7429, 0.3661], ["Ge", 0.7458, 0.4981, 0.3637], ["Ge", 0.125, 0.125, 0.3174], ["Ge", 0.375, 0.375, 0.3174], ["Ge", 0.125, 0.625, 0.3174], ["Ge", 0.375, 0.875, 0.3174], ["Ge", 0.625, 0.125, 0.3174], ["Ge", 0.875, 0.375, 0.3174], ["Ge", 0.625, 0.625, 0.3174], ["Ge", 0.875, 0.875, 0.3174], ["Ge", 0.0, 0.0, 0.2721], ["Ge", 0.25, 0.25, 0.2721], ["Ge", 0.0, 0.5, 0.2721], ["Ge", 0.25, 0.75, 0.2721], ["Ge", 0.5, 0.0, 0.2721], ["Ge", 0.75, 0.25, 0.2721], ["Ge", 0.5, 0.5, 0.2721], ["Ge", 0.75, 0.75, 0.2721], ["Ge", 0.125, 0.375, 0.2267], ["Ge", 0.375, 0.125, 0.2267], ["Ge", 0.125, 0.875, 0.2267], ["Ge", 0.375, 0.625, 0.2267], ["Ge", 0.625, 0.375, 0.2267], ["Ge", 0.875, 0.125, 0.2267], ["Ge", 0.625, 0.875, 0.2267], ["Ge", 0.875, 0.625, 0.2267], ["Ge", 0.0, 0.25, 0.1814], ["Ge", 0.25, 0.0, 0.1814], ["Ge", 0.0, 0.75, 0.1814], ["Ge", 0.25, 0.5, 0.1814], ["Ge", 0.5, 0.25, 0.1814], ["Ge", 0.75, 0.0, 0.1814], ["Ge", 0.5, 0.75, 0.1814], ["Ge", 0.75, 0.5, 0.1814], ["Ge", 0.125, 0.125, 0.136], ["Ge", 0.375, 0.375, 0.136], ["Ge", 0.125, 0.625, 0.136], ["Ge", 0.375, 0.875, 0.136], ["Ge", 0.625, 0.125, 0.136], ["Ge", 0.875, 0.375, 0.136], ["Ge", 0.625, 0.625, 0.136], ["Ge", 0.875, 0.875, 0.136], ["Ge", 0.0012, 0.0029, 0.0897], ["Ge", 0.2601, 0.2444, 0.0924], ["Ge", 0.0077, 0.4925, 0.0883], ["Ge", 0.259, 0.7448, 0.0892], ["Ge", 0.5057, 0.9967, 0.0886], ["Ge", 0.7556, 0.2508, 0.0874], ["Ge", 0.4986, 0.5062, 0.0901], ["Ge", 0.7575, 0.7425, 0.0872], ["Ge", 0.148, 0.3705, 0.0468], ["Ge", 0.3906, 0.1339, 0.045], ["Ge", 0.1412, 0.8836, 0.0486], ["Ge", 0.3938, 0.6366, 0.0395], ["Ge", 0.6337, 0.3904, 0.046], ["Ge", 0.8913, 0.1351, 0.04], ["Ge", 0.634, 0.8755, 0.0426], ["Ge", 0.8914, 0.6156, 0.0392], ["Ge", 0.0555, 0.2314, 0.9968], ["Ge", 0.256, 0.0179, 0.0024], ["Ge", 0.0074, 0.7747, 0.0033], ["Ge", 0.2836, 0.4816, 0.9991], ["Ge", 0.498, 0.2848, 0.0006], ["Ge", 0.7825, 0.9862, 0.9982], ["Ge", 0.549, 0.7413, 0.9853], ["Ge", 0.7432, 0.5113, 0.9912], ["O", 0.1496, 0.9282, 0.7146], ["Hf", 0.5267, 0.0606, 0.5691], ["O", 0.6297, 0.3986, 0.6743], ["Ti", 0.7219, 0.8902, 0.9046], ["O", 0.9104, 0.102, 0.6152], ["O", 0.3857, 0.5857, 0.8635], ["O", 0.0177, 0.465, 0.504], ["Hf", 0.2749, 0.9965, 0.6062], ["Ti", 0.7517, 0.0993, 0.6351], ["Hf", 0.2508, 0.2264, 0.6777], ["O", 0.3278, 0.335, 0.8391], ["O", 0.1933, 0.5106, 0.9544], ["O", 0.9587, 0.7944, 0.6844], ["Ti", 0.2563, 0.4277, 0.6019], ["O", 0.7828, 0.3769, 0.7516], ["Ti", 0.4559, 0.4433, 0.8405], ["Hf", 0.2833, 0.8371, 0.7532], ["Ti", 0.5192, 0.6545, 0.8931], ["O", 0.3902, 0.3801, 0.9774], ["O", 0.0589, 0.2562, 0.5685], ["O", 0.4914, 0.3015, 0.884], ["Ti", 0.2929, 0.7365, 0.8501], ["O", 0.1174, 0.1501, 0.8745], ["O", 0.2778, 0.8822, 0.8146], ["Hf", 0.7983, 0.5784, 0.8838], ["Ti", 0.0196, 0.2097, 0.6253], ["O", 0.0702, 0.7714, 0.9517], ["O", 0.2328, 0.1452, 0.7369], ["O", 0.4547, 0.7881, 0.8653], ["O", 0.7997, 0.4465, 0.843], ["Ti", 0.0528, 0.6679, 0.8122], ["O", 0.3702, 0.869, 0.4753], ["O", 0.4023, 0.2767, 0.7191], ["O", 0.3699, 0.1305, 0.5678], ["Hf", 0.4299, 0.9173, 0.9119], ["O", 0.1001, 0.4118, 0.8719], ["O", 0.1521, 0.1176, 0.9768], ["O", 0.4517, 0.9407, 0.6058], ["O", 0.5851, 0.374, 0.8086], ["O", 0.711, 0.2298, 0.8711], ["O", 0.5349, 0.0114, 0.5084], ["O", 0.3991, 0.9664, 0.7378], ["Ti", 0.0668, 0.4202, 0.753], ["Hf", 0.7399, 0.0668, 0.7341], ["O", 0.263, 0.8604, 0.8924], ["O", 0.2319, 0.6777, 0.7937], ["Ti", 0.1154, 0.7788, 0.6749], ["Hf", 0.156, 0.6817, 0.5789], ["O", 0.2967, 0.5761, 0.5919], ["Ti", 0.6742, 0.0907, 0.8435], ["O", 0.2755, 0.3395, 0.5573], ["O", 0.2914, 0.1351, 0.8155], ["O", 0.5846, 0.9996, 0.8808], ["O", 0.9529, 0.5753, 0.9202], ["O", 0.0036, 0.795, 0.7822], ["Hf", 0.8302, 0.6836, 0.5599], ["O", 0.7515, 0.4493, 0.9372], ["O", 0.8479, 0.2897, 0.5429], ["O", 0.4474, 0.684, 0.9448], ["O", 0.7248, 0.9818, 0.6712], ["O", 0.9435, 0.0682, 0.5037], ["Ti", 0.58, 0.7933, 0.7336], ["Ti", 0.4725, 0.3915, 0.6844], ["Hf", 0.9426, 0.9386, 0.8083], ["O", 0.0356, 0.9014, 0.8646], ["O", 0.2226, 0.7117, 0.7112], ["O", 0.085, 0.4922, 0.5872], ["O", 0.189, 0.8328, 0.6212], ["O", 0.0637, 0.1678, 0.6875], ["O", 0.4167, 0.5042, 0.7879], ["O", 0.0156, 0.3251, 0.9539], ["O", 0.3473, 0.076, 0.6631], ["O", 0.4324, 0.7329, 0.7543], ["O", 0.2169, 0.7196, 0.5192], ["O", 0.7375, 0.7084, 0.506], ["Hf", 0.1929, 1.0, 0.8559], ["O", 0.858, 0.5463, 0.6634], ["O", 0.7379, 0.1611, 0.7912], ["Ti", 0.2051, 0.1851, 0.5487], ["O", 0.5846, 0.4963, 0.8837], ["O", 0.92, 0.6746, 0.8486], ["O", 0.6939, 0.6922, 0.718], ["O", 0.1389, 0.6835, 0.8665], ["O", 0.9852, 0.4128, 0.7037], ["Hf", 0.156, 0.2781, 0.8373], ["O", 0.3743, 0.3649, 0.4678], ["Ti", 0.9591, 0.4052, 0.5544], ["O", 0.7651, 0.0047, 0.9423], ["Ti", 0.0843, 0.0664, 0.7345], ["O", 0.8601, 0.359, 0.4541], ["O", 0.5879, 0.8508, 0.941], ["O", 0.5653, 0.1122, 0.7221], ["Ti", 0.0652, 0.4578, 0.925], ["O", 0.7904, 0.9713, 0.8471], ["O", 0.9935, 0.7262, 0.5612], ["Hf", 0.4073, 0.1302, 0.7591], ["O", 0.8478, 0.5154, 0.5664], ["O", 0.3587, 0.9462, 0.9694], ["O", 0.8529, 0.7992, 0.9132], ["O", 0.1518, 0.3709, 0.6507], ["O", 0.5347, 0.8388, 0.6824], ["O", 0.3703, 0.3471, 0.6414], ["Ti", 0.4101, 0.1834, 0.8554], ["O", 0.0619, 0.2857, 0.7843], ["Ti", 0.7346, 0.3385, 0.8053], ["Ti", 0.0237, 0.4808, 0.6478], ["O", 0.6716, 0.9154, 0.7563], ["O", 0.9146, 0.0255, 0.7489], ["O", 0.5841, 0.1258, 0.6296], ["O", 0.6726, 0.7073, 0.8789], ["O", 0.9233, 0.3491, 0.6287], ["O", 0.3527, 0.069, 0.8903], ["O", 0.0904, 0.029, 0.7975], ["O", 0.7841, 0.1984, 0.6828], ["O", 0.5965, 0.2587, 0.9565], ["O", 0.8854, 0.8702, 0.0003], ["Ti", 0.334, 0.5755, 0.7481], ["O", 0.7176, 0.1696, 0.4848], ["O", 0.7169, 0.0748, 0.5704], ["O", 0.8785, 0.8651, 0.4657], ["O", 0.7617, 0.7439, 0.6129], ["O", 0.0878, 0.6349, 0.6459], ["O", 0.1991, 0.1923, 0.4905], ["Ti", 0.6371, 0.3376, 0.9085], ["O", 0.2151, 0.4607, 0.7411], ["O", 0.5156, 0.1292, 0.8149], ["O", 0.6647, 0.6385, 0.9736], ["O", 0.0106, 0.5397, 0.7838], ["O", 0.4207, 0.5324, 0.7008], ["Hf", 0.7986, 0.3795, 0.6889], ["Ti", 0.8174, 0.1427, 0.5297], ["Hf", 0.509, 0.0083, 0.6721], ["O", 0.1841, 0.1518, 0.6213], ["Ti", 0.006, 0.7594, 0.8992], ["Hf", 0.8105, 0.7114, 0.6714], ["O", 0.1812, 0.0238, 0.5548]]}, "structure_after_r2scan": {"lattice_angstrom": [[11.361, 0.0, 0.0], [0.0, 11.361, 0.0], [0.0, 0.0, 31.315]], "sites_fractional": [["Ge", 0.9544, 0.9963, 0.4578], ["Ge", 0.2636, 0.2627, 0.4496], ["Ge", 0.9691, 0.4612, 0.4517], ["Ge", 0.2548, 0.7595, 0.4677], ["Ge", 0.4724, 0.9713, 0.4586], ["Ge", 0.7465, 0.2597, 0.4395], ["Ge", 0.4751, 0.4735, 0.4754], ["Ge", 0.7639, 0.7618, 0.4542], ["Ge", 0.1231, 0.3732, 0.4066], ["Ge", 0.3765, 0.1181, 0.4094], ["Ge", 0.1177, 0.878, 0.4169], ["Ge", 0.3742, 0.6139, 0.4158], ["Ge", 0.5985, 0.3918, 0.4085], ["Ge", 0.8681, 0.1198, 0.4005], ["Ge", 0.6155, 0.868, 0.4112], ["Ge", 0.8725, 0.6208, 0.4095], ["Ge", 0.0007, 0.2476, 0.3617], ["Ge", 0.2452, 0.9952, 0.3661], ["Ge", 0.0012, 0.7504, 0.3664], ["Ge", 0.2499, 0.5036, 0.3647], ["Ge", 0.4985, 0.2472, 0.3636], ["Ge", 0.7396, 0.9895, 0.3625], ["Ge", 0.4912, 0.7421, 0.366], ["Ge", 0.7446, 0.4973, 0.364], ["Ge", 0.125, 0.125, 0.3174], ["Ge", 0.375, 0.375, 0.3174], ["Ge", 0.125, 0.625, 0.3174], ["Ge", 0.375, 0.875, 0.3174], ["Ge", 0.625, 0.125, 0.3174], ["Ge", 0.875, 0.375, 0.3174], ["Ge", 0.625, 0.625, 0.3174], ["Ge", 0.875, 0.875, 0.3174], ["Ge", 0.0, 0.0, 0.2721], ["Ge", 0.25, 0.25, 0.2721], ["Ge", 0.0, 0.5, 0.2721], ["Ge", 0.25, 0.75, 0.2721], ["Ge", 0.5, 0.0, 0.2721], ["Ge", 0.75, 0.25, 0.2721], ["Ge", 0.5, 0.5, 0.2721], ["Ge", 0.75, 0.75, 0.2721], ["Ge", 0.125, 0.375, 0.2267], ["Ge", 0.375, 0.125, 0.2267], ["Ge", 0.125, 0.875, 0.2267], ["Ge", 0.375, 0.625, 0.2267], ["Ge", 0.625, 0.375, 0.2267], ["Ge", 0.875, 0.125, 0.2267], ["Ge", 0.625, 0.875, 0.2267], ["Ge", 0.875, 0.625, 0.2267], ["Ge", 0.0, 0.25, 0.1814], ["Ge", 0.25, 0.0, 0.1814], ["Ge", 0.0, 0.75, 0.1814], ["Ge", 0.25, 0.5, 0.1814], ["Ge", 0.5, 0.25, 0.1814], ["Ge", 0.75, 0.0, 0.1814], ["Ge", 0.5, 0.75, 0.1814], ["Ge", 0.75, 0.5, 0.1814], ["Ge", 0.125, 0.125, 0.136], ["Ge", 0.375, 0.375, 0.136], ["Ge", 0.125, 0.625, 0.136], ["Ge", 0.375, 0.875, 0.136], ["Ge", 0.625, 0.125, 0.136], ["Ge", 0.875, 0.375, 0.136], ["Ge", 0.625, 0.625, 0.136], ["Ge", 0.875, 0.875, 0.136], ["Ge", 0.9966, 0.0047, 0.0901], ["Ge", 0.257, 0.2466, 0.0931], ["Ge", 0.0028, 0.4962, 0.0896], ["Ge", 0.2545, 0.7485, 0.0901], ["Ge", 0.5031, 0.9981, 0.0898], ["Ge", 0.7513, 0.2532, 0.0886], ["Ge", 0.4956, 0.5081, 0.0904], ["Ge", 0.7537, 0.7444, 0.0876], ["Ge", 0.1367, 0.3697, 0.0489], ["Ge", 0.3834, 0.1317, 0.0458], ["Ge", 0.1323, 0.8817, 0.0486], ["Ge", 0.3806, 0.6342, 0.0402], ["Ge", 0.6261, 0.3883, 0.0462], ["Ge", 0.8792, 0.1341, 0.0407], ["Ge", 0.6215, 0.8705, 0.0434], ["Ge", 0.8842, 0.6154, 0.0395], ["Ge", 0.041, 0.2331, 0.9999], ["Ge", 0.2417, 0.0219, 0.0047], ["Ge", 0.9966, 0.7747, 0.0037], ["Ge", 0.2679, 0.4797, 0.0018], ["Ge", 0.4847, 0.286, 0.0025], ["Ge", 0.7689, 0.9808, 0.0022], ["Ge", 0.5312, 0.7323, 0.9886], ["Ge", 0.732, 0.5135, 0.993], ["O", 0.1305, 0.9268, 0.7147], ["Hf", 0.5089, 0.0619, 0.5687], ["O", 0.6094, 0.4001, 0.6738], ["Ti", 0.6936, 0.8851, 0.9074], ["O", 0.8912, 0.0998, 0.6156], ["O", 0.3641, 0.5856, 0.8634], ["O", 0.0053, 0.4694, 0.5062], ["Hf", 0.2579, 0.9971, 0.605], ["Ti", 0.7321, 0.0996, 0.6346], ["Hf", 0.2309, 0.2245, 0.6771], ["O", 0.3083, 0.3387, 0.8374], ["O", 0.1751, 0.5126, 0.9577], ["O", 0.9425, 0.7951, 0.6828], ["Ti", 0.2345, 0.4252, 0.602], ["O", 0.7615, 0.3785, 0.7505], ["Ti", 0.4359, 0.447, 0.8392], ["Hf", 0.265, 0.839, 0.7535], ["Ti", 0.5012, 0.6506, 0.8943], ["O", 0.3727, 0.377, 0.9805], ["O", 0.0379, 0.2558, 0.5682], ["O", 0.4671, 0.3077, 0.8848], ["Ti", 0.2723, 0.7365, 0.8508], ["O", 0.0969, 0.1514, 0.8738], ["O", 0.2617, 0.883, 0.8151], ["Hf", 0.7818, 0.5729, 0.8837], ["Ti", 0.9997, 0.2082, 0.6251], ["O", 0.0545, 0.767, 0.9514], ["O", 0.2124, 0.1449, 0.7363], ["O", 0.432, 0.786, 0.8693], ["O", 0.7798, 0.4388, 0.8438], ["Ti", 0.0343, 0.6689, 0.8127], ["O", 0.3646, 0.8677, 0.4748], ["O", 0.3806, 0.2784, 0.7188], ["O", 0.3498, 0.1274, 0.567], ["Hf", 0.4075, 0.9234, 0.9123], ["O", 0.0849, 0.4116, 0.8749], ["O", 0.1395, 0.1224, 0.9795], ["O", 0.4352, 0.9413, 0.6055], ["O", 0.5636, 0.3697, 0.8075], ["O", 0.6874, 0.2253, 0.8726], ["O", 0.5238, 0.0129, 0.5086], ["O", 0.3781, 0.9691, 0.7382], ["Ti", 0.0448, 0.4219, 0.7537], ["Hf", 0.7184, 0.0687, 0.7337], ["O", 0.2428, 0.8658, 0.8929], ["O", 0.2113, 0.6796, 0.7942], ["Ti", 0.0998, 0.7774, 0.6739], ["Hf", 0.1413, 0.6827, 0.5783], ["O", 0.277, 0.5734, 0.5924], ["Ti", 0.6559, 0.0884, 0.8436], ["O", 0.2547, 0.3364, 0.5578], ["O", 0.2705, 0.1391, 0.8151], ["O", 0.5678, 0.9925, 0.8817], ["O", 0.9306, 0.5709, 0.9218], ["O", 0.9816, 0.7945, 0.7827], ["Hf", 0.8135, 0.6825, 0.5596], ["O", 0.7235, 0.4582, 0.9378], ["O", 0.8245, 0.2895, 0.5454], ["O", 0.4516, 0.6417, 0.9483], ["O", 0.7039, 0.9827, 0.6712], ["O", 0.9317, 0.0746, 0.5056], ["Ti", 0.5622, 0.7932, 0.7337], ["Ti", 0.4516, 0.3908, 0.6833], ["Hf", 0.9226, 0.9397, 0.8079], ["O", 0.0166, 0.9045, 0.8639], ["O", 0.2068, 0.7121, 0.7114], ["O", 0.0644, 0.4899, 0.5884], ["O", 0.1735, 0.8312, 0.6205], ["O", 0.0441, 0.1651, 0.6867], ["O", 0.3992, 0.5104, 0.7869], ["O", 0.9979, 0.3278, 0.9573], ["O", 0.3273, 0.0742, 0.6628], ["O", 0.4128, 0.7347, 0.7542], ["O", 0.2068, 0.7232, 0.5195], ["O", 0.7277, 0.707, 0.5046], ["Hf", 0.1737, 0.0028, 0.855], ["O", 0.8407, 0.5479, 0.6631], ["O", 0.7167, 0.1623, 0.7913], ["Ti", 0.183, 0.1831, 0.5478], ["O", 0.5677, 0.4979, 0.8795], ["O", 0.9012, 0.6757, 0.8507], ["O", 0.6785, 0.695, 0.7179], ["O", 0.1196, 0.6869, 0.8668], ["O", 0.9643, 0.4139, 0.7042], ["Hf", 0.1363, 0.2815, 0.838], ["O", 0.3661, 0.3602, 0.4725], ["Ti", 0.9388, 0.4046, 0.5545], ["O", 0.7304, 0.9952, 0.9474], ["Ti", 0.0646, 0.0648, 0.7341], ["O", 0.8568, 0.356, 0.4579], ["O", 0.5542, 0.8406, 0.943], ["O", 0.5444, 0.1141, 0.7217], ["Ti", 0.048, 0.4586, 0.9279], ["O", 0.7726, 0.9737, 0.8469], ["O", 0.9774, 0.7222, 0.5622], ["Hf", 0.3869, 0.1323, 0.7589], ["O", 0.8286, 0.515, 0.5675], ["O", 0.3382, 0.9495, 0.9694], ["O", 0.8376, 0.8112, 0.9143], ["O", 0.132, 0.3702, 0.6517], ["O", 0.5157, 0.8399, 0.6828], ["O", 0.3495, 0.344, 0.6408], ["Ti", 0.3906, 0.1881, 0.8543], ["O", 0.0398, 0.2885, 0.7856], ["Ti", 0.7135, 0.3374, 0.8038], ["Ti", 0.0041, 0.4809, 0.6479], ["O", 0.6503, 0.9178, 0.7564], ["O", 0.8933, 0.0267, 0.749], ["O", 0.5652, 0.1283, 0.6294], ["O", 0.6587, 0.707, 0.8848], ["O", 0.9037, 0.3473, 0.6296], ["O", 0.3345, 0.0752, 0.8897], ["O", 0.072, 0.0278, 0.7964], ["O", 0.763, 0.1987, 0.6831], ["O", 0.5766, 0.2622, 0.9562], ["O", 0.8887, 0.884, 0.9999], ["Ti", 0.3137, 0.578, 0.7467], ["O", 0.7054, 0.1706, 0.4837], ["O", 0.6992, 0.075, 0.5705], ["O", 0.8652, 0.8731, 0.4687], ["O", 0.7449, 0.7454, 0.6123], ["O", 0.0736, 0.6327, 0.6469], ["O", 0.1838, 0.1902, 0.4897], ["Ti", 0.6144, 0.3387, 0.9079], ["O", 0.1931, 0.4644, 0.7427], ["O", 0.4954, 0.1272, 0.8154], ["O", 0.6678, 0.6541, 0.9853], ["O", 0.9883, 0.5391, 0.786], ["O", 0.3985, 0.5311, 0.6996], ["Hf", 0.7784, 0.3798, 0.6878], ["Ti", 0.7994, 0.1433, 0.5297], ["Hf", 0.4898, 0.0087, 0.6715], ["O", 0.1643, 0.1513, 0.6206], ["Ti", 0.9845, 0.7655, 0.8995], ["Hf", 0.7933, 0.7132, 0.6706], ["O", 0.1592, 0.0226, 0.5546]]}, "definitions": "The barrier for holes is the channel's valence edge less the insulator's, and that for electrons is the insulator's conduction edge less the channel's. By our own rule, the glass's valence edge passes over one filled level for every 20 anions, which in oxides usually puts it 0.2 to 0.7 eV under the highest, and with nitrogen can put it further. Its conduction edge passes over up to as many empty levels that are spread over fewer than ten atoms.", "run_times": ["r²SCAN and HSE06 on the channel's crystal in our DFT code (8 atoms): 44 s on 16 vCPUs (Intel Xeon).", "melt, quench and vibrations of the glass with PET-MAD, 6 runs (105 atoms): 894 to 1,101 s each on 4 vCPUs (Intel Xeon).", "r²SCAN relaxation of the glass in our DFT code, 6 runs (105 atoms): 194 to 494 s each on 16 vCPUs (AMD EPYC).", "levels of the glass in our DFT code, once with HSE06 and twice with dielectric-dependent PBE0, 6 runs (105 atoms): 345 to 821 s each on 16 vCPUs (AMD EPYC, Intel Xeon).", "melt and quench of the insulator on the channel with PET-MAD, 10 runs (224 atoms): 819 to 1,244 s each on 16 vCPUs (AMD EPYC, Intel Xeon).", "r²SCAN relaxation of the stack in our DFT code, 10 runs (224 atoms): 231 to 688 s each on 16 vCPUs (AMD EPYC, Intel Xeon)."]}